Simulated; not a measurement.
{"material": "amorphous Hf₀.₆Mg₀.₄O₁.₆ on monolayer MoTe₂", "family": "amorphous insulators on monolayer channels", "design": {"channel": "MoTe2", "host": "Hf", "guest": "Mg", "share": 0.4, "nitrogen": 0}, "what": "one periodic stack of amorphous Hf₀.₆Mg₀.₄O₁.₆ and monolayer MoTe₂, with two interfaces", "formula": "Hf34Mg23Mo12H8O95Te24", "method": "A stack is periodic, with one perfect trigonal prismatic sheet of 12 formula units between the two faces of a film of the insulator. The film was melted and quenched alone by the learned potential PET-MAD, with every mass set to 25 u, and four hydrogens on each face, which extra anions balance (two H₂O in an oxide). Restraints kept it within 21 Å, the anions apart, and each hydrogen on an anion near its face. That potential, with D3's dispersion, laid the sheet on the film and set the stack's height. Then r²SCAN+rVV10 relaxed its atoms for up to about eight steps at Γ, and r²SCAN at one other k-point lined up the sheet and the film's middle by the potentials at their atoms. The insulator's edges are medians over 6 cells of the glass alone, which PET-MAD quenched and r²SCAN relaxed. They are from PBE0 with 1/ε∞ of exact exchange, in one snapshot of PET-MAD's zero-point and 300 K vibrations. The sheet is cut from the 2H crystal, as r²SCAN+rVV10 relaxes that. Its edges are the free sheet's in HSE06, each moved as spin–orbit coupling moves r²SCAN's. The code is our DFT code, but for the crystal, the spin–orbit shifts and the glass's ε∞, which are VASP's.", "check_against_measurements": {"summary": "This method failed its check, against 20 barriers for holes by photoemission on MoS₂ and WS₂ of one or more layers. A change of insulator was 1.31 eV off (root mean square), where 0.5 was allowed and predicting no change gives 1.28. The values were 1.0 eV off, and the worst, one each of TiO₂ and ZnO, 2.5 eV. Three changes of channel on silica were 0.95 eV off, against 0.57. Six conduction edges by internal photoemission were from 0.4 eV too low to 1.4 eV too high. These figures are from before hydrogen was tethered to the anions in the melt. The channel's gap, which the barrier for electrons subtracts, is unchecked, as are the density, the permittivity and the bonds.", "properties": {}}, "caveats": ["The barriers rest on the dipoles of the film's faces, which the potential and the assumed amount of hydrogen set, and the standard errors leave that out. The potential feels no long-range field, and nothing keeps a film unpolarised. So a stack's barriers are for the film's middle, between faces whose own can differ by 2 eV. An insulator that is grown on a sheet may meet it quite differently, and its screening of the sheet's gap isn't included.", "A stack has a gap if r²SCAN gives it over 0.3 eV at its one k-point. The others are averaged in, and the mean is unsound if they are the majority.", "By our own rule, a cell is partly crystallised if its cations' strongest Bragg peak is over half a perfect crystal's. Glassy ones have 0.15 to 0.4 of it, and some lie between.", "The hybrid's gaps of these glasses can miss those of real films by about 2 eV either way. Silica's is 9.9 eV against a measured 8.9 (Afanas'ev and Stesmans, 2000).", "The quick quench leaves defects in some films, such as molecules of water, or silicon with under four anions."], "this_stack": {"electron_barrier_ev": 2.5, "hole_barrier_ev": 2.365, "r2scan_gap_at_one_k_point_ev": 1.526}, "mean_of_all_stacks": {"electron_barrier_ev": 2.439, "hole_barrier_ev": 2.426, "percent_with_a_gap": 100.0}, "partly_crystallised": false, "strongest_bragg_peak_of_the_cations": 0.275, "closest_pair_across_without_hydrogen": {"atoms": "Te–O", "angstrom": 3.31}, "hydrogens_on_no_anion": 0, "quench_ps": 13.8, "structure_from_learned_potential": {"lattice_angstrom": [[12.271, 0.0, 0.0], [-6.135, 10.627, 0.0], [0.0, 0.0, 24.313]], "sites_fractional": [["Mo", 0.1599, 0.6652, 0.0748], ["Te", 0.8274, 0.3302, 0.0018], ["Te", 0.8233, 0.3288, 0.1474], ["Mo", 0.3226, 0.9956, 0.0722], ["Te", 0.9933, 0.6646, 0.0006], ["Te", 0.9932, 0.6656, 0.1482], ["Mo", 0.1591, 0.1646, 0.0735], ["Te", 0.8261, 0.8314, 0.0001], ["Te", 0.8259, 0.8317, 0.1478], ["Mo", 0.3269, 0.4985, 0.074], ["Te", 0.9927, 0.1652, 0.0001], ["Te", 0.9924, 0.1634, 0.1482], ["Mo", 0.4918, 0.8307, 0.0736], ["Te", 0.1594, 0.4983, 0.0017], ["Te", 0.1605, 0.4984, 0.1487], ["Mo", 0.4923, 0.332, 0.0726], ["Te", 0.157, 0.9975, 0.9991], ["Te", 0.1595, 0.9984, 0.1478], ["Mo", 0.6593, 0.6648, 0.0741], ["Te", 0.3252, 0.3316, 0.9992], ["Te", 0.3269, 0.3317, 0.1467], ["Mo", 0.8257, 0.998, 0.0739], ["Te", 0.4926, 0.6636, 0.9994], ["Te", 0.493, 0.6652, 0.1479], ["Mo", 0.6578, 0.1623, 0.0731], ["Te", 0.3243, 0.8291, 0.9992], ["Te", 0.326, 0.8326, 0.1476], ["Mo", 0.8266, 0.4981, 0.0748], ["Te", 0.4918, 0.1638, 0.9987], ["Te", 0.4883, 0.1619, 0.1442], ["Mo", 0.9929, 0.8322, 0.0741], ["Te", 0.6612, 0.4979, 0.0006], ["Te", 0.6586, 0.4974, 0.1475], ["Mo", 0.9937, 0.3309, 0.0751], ["Te", 0.6587, 0.9962, 0.9994], ["Te", 0.658, 0.9969, 0.1476], ["O", 0.1516, 0.0162, 0.8313], ["Hf", 0.3353, 0.2746, 0.4369], ["Hf", 0.2819, 0.1579, 0.5773], ["Hf", 0.2803, 0.7363, 0.7944], ["Hf", 0.6953, 0.5298, 0.3956], ["Hf", 0.8376, 0.3853, 0.7289], ["O", 0.5993, 0.1589, 0.6078], ["Hf", 0.7355, 0.2476, 0.319], ["O", 0.7102, 0.7254, 0.7098], ["O", 0.5235, 0.7131, 0.6208], ["Mg", 0.7687, 0.2661, 0.5682], ["Mg", 0.05, 0.2089, 0.4644], ["O", 0.7282, 0.4074, 0.5677], ["Mg", 0.1262, 0.1612, 0.6668], ["O", 0.1275, 0.3343, 0.5253], ["Mg", 0.1541, 0.7295, 0.5603], ["Mg", 0.8651, 0.002, 0.3123], ["O", 0.113, 0.9301, 0.3765], ["O", 0.0962, 0.6765, 0.8097], ["O", 0.3668, 0.4106, 0.8038], ["O", 0.8609, 0.3393, 0.3767], ["O", 0.9625, 0.0368, 0.7013], ["O", 0.484, 0.3477, 0.6773], ["O", 0.4737, 0.541, 0.7016], ["Hf", 0.4109, 0.3124, 0.7535], ["Mg", 0.5862, 0.3055, 0.6282], ["Hf", 0.0997, 0.3913, 0.5966], ["O", 0.5445, 0.977, 0.4851], ["O", 0.7636, 0.2193, 0.4854], ["O", 0.8735, 0.8954, 0.3792], ["O", 0.3912, 0.6653, 0.4931], ["Hf", 0.6836, 0.5512, 0.6991], ["O", 0.683, 0.8658, 0.3095], ["O", 0.5142, 0.1772, 0.5071], ["O", 0.4644, 0.3235, 0.5732], ["O", 0.1102, 0.8133, 0.4826], ["O", 0.7288, 0.4223, 0.4566], ["O", 0.5943, 0.4554, 0.7712], ["O", 0.9144, 0.0739, 0.5024], ["O", 0.0489, 0.7133, 0.3389], ["O", 0.1036, 0.0622, 0.5979], ["Mg", 0.6144, 0.6894, 0.3257], ["Hf", 0.1136, 0.718, 0.4138], ["Hf", 0.2034, 0.4962, 0.4742], ["O", 0.6898, 0.2833, 0.7872], ["O", 0.7863, 0.1994, 0.6957], ["O", 0.9399, 0.3902, 0.5918], ["Hf", 0.9356, 0.1844, 0.7288], ["Mg", 0.7983, 0.2371, 0.8359], ["O", 0.0495, 0.3605, 0.4295], ["Mg", 0.7195, 0.4511, 0.8262], ["O", 0.9924, 0.5756, 0.4631], ["O", 0.1075, 0.4069, 0.867], ["O", 0.2074, 0.833, 0.7282], ["Mg", 0.9473, 0.9762, 0.5592], ["Mg", 0.3521, 0.8746, 0.6757], ["O", 0.4732, 0.7955, 0.3828], ["O", 0.2797, 0.5253, 0.6287], ["O", 0.381, 0.7492, 0.7217], ["O", 0.5048, 0.0385, 0.7072], ["Hf", 0.0081, 0.6965, 0.7387], ["Hf", 0.6315, 0.958, 0.3591], ["O", 0.0074, 0.538, 0.695], ["O", 0.1996, 0.5481, 0.771], ["O", 0.1429, 0.147, 0.4177], ["O", 0.9164, 0.3439, 0.2752], ["O", 0.9967, 0.9531, 0.2891], ["Hf", 0.9263, 0.6891, 0.5027], ["O", 0.7447, 0.0742, 0.5832], ["Mg", 0.0364, 0.4928, 0.8242], ["O", 0.8644, 0.6853, 0.4175], ["O", 0.8547, 0.537, 0.7723], ["Hf", 0.4534, 0.2386, 0.3239], ["O", 0.4832, 0.9046, 0.6132], ["O", 0.6278, 0.6603, 0.411], ["O", 0.7354, 0.4128, 0.674], ["O", 0.5279, 0.4292, 0.4496], ["Mg", 0.3258, 0.4111, 0.2964], ["O", 0.3294, 0.0305, 0.5986], ["O", 0.2416, 0.7232, 0.6296], ["O", 0.3236, 0.2876, 0.3535], ["O", 0.1996, 0.2339, 0.2669], ["Mg", 0.1177, 0.9782, 0.4562], ["O", 0.4229, 0.1701, 0.7897], ["O", 0.7645, 0.105, 0.3092], ["O", 0.0438, 0.2748, 0.6631], ["O", 0.66, 0.5531, 0.8666], ["O", 0.2947, 0.8676, 0.4079], ["Mg", 0.5384, 0.5646, 0.8166], ["Hf", 0.7803, 0.8193, 0.4471], ["O", 0.9395, 0.8689, 0.4939], ["Mg", 0.889, 0.5216, 0.6212], ["O", 0.7365, 0.6438, 0.5132], ["O", 0.6613, 0.0614, 0.8251], ["Hf", 0.6143, 0.4502, 0.5288], ["Mg", 0.8843, 0.8443, 0.6841], ["O", 0.9796, 0.6666, 0.5741], ["Mg", 0.2044, 0.5927, 0.6915], ["O", 0.5762, 0.2071, 0.2707], ["Hf", 0.4635, 0.0243, 0.5566], ["Hf", 0.1434, 0.1005, 0.3342], ["O", 0.6453, 0.3567, 0.3549], ["O", 0.4361, 0.598, 0.3072], ["O", 0.4781, 0.3894, 0.2766], ["Hf", 0.5415, 0.0956, 0.7835], ["O", 0.8758, 0.0406, 0.7983], ["O", 0.6382, 0.5515, 0.6176], ["Hf", 0.4283, 0.4594, 0.6251], ["O", 0.3281, 0.8299, 0.5309], ["Hf", 0.3642, 0.7013, 0.5832], ["O", 0.9345, 0.3234, 0.7796], ["O", 0.3031, 0.7816, 0.2971], ["Hf", 0.3213, 0.6565, 0.335], ["O", 0.0089, 0.1684, 0.3374], ["O", 0.8521, 0.4093, 0.8678], ["Hf", 0.6694, 0.7205, 0.5779], ["Mg", 0.4836, 0.5733, 0.4661], ["O", 0.1014, 0.2287, 0.769], ["O", 0.3, 0.0746, 0.3063], ["O", 0.3735, 0.9395, 0.8081], ["O", 0.2661, 0.2954, 0.6231], ["O", 0.497, 0.542, 0.5448], ["Mg", 0.2528, 0.9006, 0.3296], ["Mg", 0.6934, 0.9284, 0.7958], ["O", 0.8758, 0.6663, 0.6803], ["Hf", 0.3982, 0.8199, 0.4547], ["O", 0.438, 0.1951, 0.4061], ["Mg", 0.2024, 0.3987, 0.8028], ["Hf", 0.0345, 0.0391, 0.7808], ["O", 0.6825, 0.8386, 0.5142], ["Mg", 0.8915, 0.3936, 0.4535], ["O", 0.7279, 0.9616, 0.4225], ["Hf", 0.646, 0.0416, 0.656], ["O", 0.2591, 0.1391, 0.4975], ["Hf", 0.5435, 0.7304, 0.7151], ["O", 0.0098, 0.8667, 0.7496], ["O", 0.2318, 0.1257, 0.7271], ["O", 0.6599, 0.9264, 0.7113], ["O", 0.3132, 0.4302, 0.447], ["O", 0.2232, 0.6298, 0.4129], ["Hf", 0.9373, 0.7954, 0.3384], ["Hf", 0.2502, 0.9966, 0.7745], ["Hf", 0.7388, 0.0379, 0.503], ["O", 0.3391, 0.7072, 0.8656], ["O", 0.5728, 0.7387, 0.7959], ["O", 0.1789, 0.5692, 0.5449], ["O", 0.6099, 0.1174, 0.3766], ["Hf", 0.6098, 0.2306, 0.44], ["O", 0.8292, 0.8459, 0.6079], ["O", 0.7512, 0.6398, 0.3242], ["O", 0.1858, 0.4648, 0.3202], ["Hf", 0.0196, 0.3317, 0.3457], ["H", 0.5466, 0.4311, 0.2511], ["H", 0.5436, 0.1534, 0.2386], ["H", 0.135, 0.2128, 0.2398], ["H", 0.9531, 0.4282, 0.2607], ["H", 0.6935, 0.5992, 0.9], ["H", 0.1591, 0.452, 0.8979], ["H", 0.3966, 0.7741, 0.889], ["H", 0.8697, 0.4276, 0.9064]]}, "structure_after_r2scan": {"lattice_angstrom": [[12.271, 0.0, 0.0], [-6.135, 10.627, 0.0], [0.0, 0.0, 24.313]], "sites_fractional": [["Mo", 0.1166, 0.722, 0.0791], ["Te", 0.7839, 0.3899, 0.0076], ["Te", 0.7837, 0.3881, 0.1529], ["Mo", 0.2841, 0.0548, 0.0769], ["Te", 0.9506, 0.7211, 0.0044], ["Te", 0.9525, 0.7243, 0.1542], ["Mo", 0.1182, 0.2219, 0.0776], ["Te", 0.7837, 0.8888, 0.0046], ["Te", 0.7867, 0.8907, 0.1532], ["Mo", 0.2858, 0.5578, 0.0784], ["Te", 0.9513, 0.2225, 0.0039], ["Te", 0.9533, 0.2206, 0.1527], ["Mo", 0.4494, 0.8869, 0.0785], ["Te", 0.117, 0.5554, 0.005], ["Te", 0.1185, 0.5558, 0.1531], ["Mo", 0.4511, 0.3883, 0.0788], ["Te", 0.1166, 0.0543, 0.0032], ["Te", 0.118, 0.0538, 0.151], ["Mo", 0.6173, 0.7249, 0.0799], ["Te", 0.2859, 0.3903, 0.0042], ["Te", 0.2851, 0.3907, 0.1516], ["Mo", 0.7864, 0.0564, 0.0786], ["Te", 0.4524, 0.7229, 0.0045], ["Te", 0.4501, 0.7231, 0.154], ["Mo", 0.6149, 0.2211, 0.079], ["Te", 0.2831, 0.8864, 0.0038], ["Te", 0.2841, 0.8899, 0.1526], ["Mo", 0.7865, 0.5586, 0.0803], ["Te", 0.4514, 0.2229, 0.0035], ["Te", 0.4468, 0.2197, 0.152], ["Mo", 0.9505, 0.8874, 0.0781], ["Te", 0.6188, 0.5582, 0.0072], ["Te", 0.6175, 0.5568, 0.1532], ["Mo", 0.9522, 0.3874, 0.0795], ["Te", 0.6176, 0.0556, 0.005], ["Te", 0.6171, 0.0535, 0.1516], ["O", 0.1642, 0.0069, 0.8311], ["Hf", 0.3456, 0.2638, 0.4353], ["Hf", 0.2915, 0.146, 0.5757], ["Hf", 0.2911, 0.7217, 0.7939], ["Hf", 0.7045, 0.5175, 0.3943], ["Hf", 0.8487, 0.3703, 0.7274], ["O", 0.6095, 0.1459, 0.6064], ["Hf", 0.7418, 0.2357, 0.3162], ["O", 0.7203, 0.7141, 0.7075], ["O", 0.5348, 0.7012, 0.6195], ["Mg", 0.7791, 0.2536, 0.5667], ["Mg", 0.0584, 0.1963, 0.4621], ["O", 0.7381, 0.3946, 0.567], ["Mg", 0.1362, 0.1477, 0.6652], ["O", 0.1361, 0.3212, 0.5233], ["Mg", 0.1631, 0.7146, 0.5598], ["Mg", 0.8731, 0.9901, 0.3116], ["O", 0.1187, 0.9139, 0.3761], ["O", 0.1115, 0.6696, 0.8119], ["O", 0.3762, 0.3975, 0.8022], ["O", 0.8647, 0.3243, 0.3755], ["O", 0.975, 0.0237, 0.7014], ["O", 0.4924, 0.3335, 0.6762], ["O", 0.4883, 0.5287, 0.699], ["Hf", 0.4189, 0.2976, 0.7522], ["Mg", 0.5964, 0.2923, 0.6277], ["Hf", 0.1111, 0.3784, 0.595], ["O", 0.5531, 0.9644, 0.4831], ["O", 0.7732, 0.2065, 0.4839], ["O", 0.883, 0.8831, 0.378], ["O", 0.4009, 0.6538, 0.4916], ["Hf", 0.6867, 0.5368, 0.6971], ["O", 0.6915, 0.8545, 0.3086], ["O", 0.5259, 0.167, 0.5058], ["O", 0.4737, 0.3108, 0.5722], ["O", 0.1186, 0.8014, 0.4813], ["O", 0.7371, 0.4098, 0.4552], ["O", 0.6071, 0.443, 0.7697], ["O", 0.9231, 0.0602, 0.5], ["O", 0.0589, 0.7021, 0.3354], ["O", 0.1132, 0.0487, 0.5965], ["Mg", 0.6227, 0.6781, 0.3251], ["Hf", 0.1201, 0.7087, 0.4117], ["Hf", 0.2115, 0.4842, 0.4723], ["O", 0.6985, 0.2665, 0.7847], ["O", 0.798, 0.1862, 0.6935], ["O", 0.9509, 0.3768, 0.5906], ["Hf", 0.9467, 0.1716, 0.7276], ["Mg", 0.8045, 0.2164, 0.8336], ["O", 0.0572, 0.3491, 0.4273], ["Mg", 0.729, 0.4303, 0.8255], ["O", 0.0019, 0.5637, 0.4617], ["O", 0.1263, 0.4142, 0.8686], ["O", 0.2165, 0.8133, 0.7261], ["Mg", 0.9561, 0.9633, 0.5581], ["Mg", 0.3635, 0.8601, 0.6746], ["O", 0.481, 0.783, 0.3816], ["O", 0.2922, 0.5132, 0.6265], ["O", 0.3938, 0.7373, 0.7206], ["O", 0.515, 0.0245, 0.705], ["Hf", 0.0212, 0.6812, 0.7395], ["Hf", 0.6387, 0.9457, 0.3578], ["O", 0.0178, 0.5261, 0.6928], ["O", 0.208, 0.5368, 0.7682], ["O", 0.1512, 0.1329, 0.4163], ["O", 0.9215, 0.3347, 0.2736], ["O", 0.0044, 0.9401, 0.2879], ["Hf", 0.9353, 0.676, 0.5018], ["O", 0.7539, 0.0598, 0.5814], ["Mg", 0.0334, 0.4806, 0.8255], ["O", 0.8756, 0.6718, 0.4157], ["O", 0.8808, 0.5161, 0.7782], ["Hf", 0.4608, 0.2265, 0.3226], ["O", 0.494, 0.8916, 0.6108], ["O", 0.6381, 0.649, 0.41], ["O", 0.7447, 0.4014, 0.6745], ["O", 0.5369, 0.4182, 0.4481], ["Mg", 0.3322, 0.3989, 0.2958], ["O", 0.3394, 0.0188, 0.596], ["O", 0.2537, 0.7104, 0.6278], ["O", 0.331, 0.275, 0.3526], ["O", 0.2082, 0.2219, 0.2659], ["Mg", 0.1259, 0.966, 0.4552], ["O", 0.431, 0.1553, 0.7872], ["O", 0.7751, 0.0951, 0.3086], ["O", 0.0545, 0.2615, 0.6618], ["O", 0.6654, 0.5258, 0.8678], ["O", 0.3023, 0.8554, 0.4055], ["Mg", 0.5493, 0.5477, 0.8171], ["Hf", 0.7898, 0.8079, 0.4459], ["O", 0.9481, 0.8559, 0.4928], ["Mg", 0.8986, 0.5079, 0.6205], ["O", 0.746, 0.6307, 0.5118], ["O", 0.6652, 0.0424, 0.8231], ["Hf", 0.6236, 0.4362, 0.5275], ["Mg", 0.8967, 0.8305, 0.6841], ["O", 0.9879, 0.6541, 0.5736], ["Mg", 0.2161, 0.5818, 0.6895], ["O", 0.5774, 0.1882, 0.2691], ["Hf", 0.4738, 0.0124, 0.5551], ["Hf", 0.151, 0.0866, 0.3333], ["O", 0.6534, 0.3445, 0.3525], ["O", 0.4434, 0.5855, 0.3073], ["O", 0.4863, 0.3799, 0.2767], ["Hf", 0.5473, 0.0796, 0.7816], ["O", 0.8855, 0.0281, 0.7978], ["O", 0.6486, 0.5378, 0.6147], ["Hf", 0.4371, 0.4467, 0.6226], ["O", 0.3363, 0.8177, 0.529], ["Hf", 0.377, 0.6901, 0.581], ["O", 0.9441, 0.3082, 0.7792], ["O", 0.3152, 0.7705, 0.2942], ["Hf", 0.3286, 0.6447, 0.3336], ["O", 0.0187, 0.1577, 0.336], ["O", 0.8542, 0.3797, 0.8708], ["Hf", 0.6805, 0.7083, 0.5768], ["Mg", 0.4922, 0.5611, 0.4647], ["O", 0.111, 0.2189, 0.7696], ["O", 0.3064, 0.0621, 0.3056], ["O", 0.3798, 0.9249, 0.8056], ["O", 0.2744, 0.2834, 0.6209], ["O", 0.5049, 0.5292, 0.5432], ["Mg", 0.26, 0.8863, 0.3265], ["Mg", 0.7034, 0.914, 0.7946], ["O", 0.8827, 0.6505, 0.685], ["Hf", 0.4046, 0.8074, 0.4531], ["O", 0.4479, 0.1848, 0.4049], ["Mg", 0.2117, 0.3907, 0.803], ["Hf", 0.0471, 0.0306, 0.781], ["O", 0.6929, 0.8268, 0.5134], ["Mg", 0.9007, 0.3814, 0.4518], ["O", 0.7361, 0.9485, 0.4208], ["Hf", 0.6563, 0.028, 0.6545], ["O", 0.2688, 0.1299, 0.4962], ["Hf", 0.5537, 0.7172, 0.7141], ["O", 0.0321, 0.8587, 0.7493], ["O", 0.2406, 0.1153, 0.7265], ["O", 0.6707, 0.9131, 0.7097], ["O", 0.3216, 0.4189, 0.4448], ["O", 0.2313, 0.6197, 0.412], ["Hf", 0.9446, 0.7818, 0.3361], ["Hf", 0.2541, 0.9792, 0.7727], ["Hf", 0.748, 0.0253, 0.5013], ["O", 0.3528, 0.6929, 0.8646], ["O", 0.5829, 0.7224, 0.7949], ["O", 0.1884, 0.5561, 0.5433], ["O", 0.6164, 0.104, 0.3744], ["Hf", 0.6203, 0.2175, 0.4383], ["O", 0.8409, 0.8311, 0.6071], ["O", 0.7591, 0.6267, 0.3227], ["O", 0.1903, 0.4527, 0.3197], ["Hf", 0.0237, 0.3183, 0.3438], ["H", 0.5617, 0.4319, 0.256], ["H", 0.5432, 0.1224, 0.2416], ["H", 0.1378, 0.2058, 0.243], ["H", 0.9579, 0.4181, 0.2581], ["H", 0.6916, 0.5624, 0.9036], ["H", 0.1889, 0.4757, 0.8928], ["H", 0.4307, 0.7519, 0.8819], ["H", 0.865, 0.3918, 0.91]]}, "definitions": "The barrier for holes is the channel's valence edge less the insulator's, and that for electrons is the insulator's conduction edge less the channel's. By our own rule, the glass's valence edge passes over one filled level for every 20 anions, which in oxides usually puts it 0.2 to 0.7 eV under the highest, and with nitrogen can put it further. Its conduction edge passes over up to as many empty levels that are spread over fewer than ten atoms.", "run_times": ["r²SCAN and HSE06 on the channel in our DFT code, 2 runs (3 to 12 atoms): 17 to 235 s each on 16 vCPUs (AMD EPYC, Intel Xeon).", "melt, quench and vibrations of the glass with PET-MAD, 6 runs (104 atoms): 1,534 to 2,556 s each on 4 vCPUs (AMD EPYC).", "r²SCAN relaxation of the glass in our DFT code, 6 runs (104 atoms): 89 to 651 s each on 16 vCPUs (AMD EPYC, Intel Xeon).", "levels of the glass in our DFT code, once with HSE06 and twice with dielectric-dependent PBE0, 6 runs (104 atoms): 507 to 1,567 s each on 16 vCPUs (AMD EPYC, Intel Xeon).", "melt and quench of the film with PET-MAD, 16 runs (160 atoms): 1,097 to 3,594 s each on 4 vCPUs (AMD EPYC, Intel Xeon).", "relaxation of the sheet on the film with PET-MAD and D3, 16 runs (196 atoms): 483 to 743 s each on 4 vCPUs (AMD EPYC).", "r²SCAN+rVV10 relaxation of the stack in our DFT code, 16 runs (196 atoms): 129 to 332 s each on 16 vCPUs (AMD EPYC, Intel Xeon)."]}